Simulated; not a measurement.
{"formula": "KVCl5", "space_group": "Imm2", "property": "Bader charges", "method": {"name": "r²SCAN+U+rVV10 (U = 1 eV on V), with Bader's analysis of the density", "program": "our DFT code", "known_error": "In our tests on over 100 crystals, our DFT code's and VASP's mean charges of an element differed by 0.01 e in the median, and by about 0.3 e at most, in perchlorates, where our DFT code's match a calculation with all the electrons."}, "notes": ["Sites are numbered by element in the order of the structure's list, and are given only where an element's atoms differ by 0.05 e or more.", "A Bader charge is not an oxidation state: in a salt it's usually smaller, and in an alloy it also counts how the atoms share the space.", "Our own script averages the atoms' charges, and gives any maximum of the density on a bond between two like atoms of a non-metal or metalloid to those atoms.", "The remaining notes are on the crystal's structure and ground state.", "In our tests on five chlorides and bromides, the gap in r²SCAN with a U was up to 1.5 eV too narrow.", "r²SCAN+U+rVV10 can choose the wrong magnetic order, or give one to a crystal that really has none.", "A U can give moments to a compound with one d electron that really has none, as it does the metal SrVO₃, and VO₂, whose ions really pair."], "caution": "The crystal's structure or ground state is in some doubt; see the notes after the results.", "values": {"mean_charges_e": {"K": 0.9, "V": 1.91, "Cl": -0.56}, "charges_of_unlike_sites_e": {"Cl1": -0.52, "Cl2": -0.62, "Cl3": -0.53}, "mean_basin_volumes_Å3": {"K": 23.0, "V": 8.9, "Cl": 33.0}}, "structure": {"cell": {"a": 7.829, "b": 10.049, "c": 5.694}, "sites": [["K", "2a", 0, 0, 0], ["V", "2b", 0, 0.5, 0.0041], ["Cl", "2b", 0, 0.5, 0.6214], ["Cl", "4c", 0.2056, 0, 0.5098], ["Cl", "4d", 0, 0.2977, 0.1547]], "relaxed_in": "r²SCAN+U+rVV10 (U = 1 eV on V)", "starting_structure": "a calculated one from the Alexandria database"}, "ground_state": {"method": "r²SCAN+U+rVV10", "program": "our DFT code", "energy_above_hull_meV_per_atom": 96, "magnetic_order": "ferromagnetic", "kind_of_order_is_decided_in_this_method": false}, "notes_on_the_results": {"notes": ["The basins leave out 12% of the cell, where the density is under 0.001 electrons per bohr³.", "The remaining notes are on the crystal's structure and ground state.", "The crystal's relaxation moved far from the starting structure.", "The magnetic order is undecided, since the lowest states are too close to rank with confidence.", "The gap depends on the order: in r²SCAN+U+rVV10 and on the same k-points, another state, with opposed spins and no net moment, has a gap that is 0.06 eV wider."]}, "run_times": {"this_property": ["Our DFT code, r²SCAN+U+rVV10 single point with Bader charges (7 atoms, 192 k-points, spin-polarised): 2.3 min on 4 vCPUs (Intel Xeon)."]}}